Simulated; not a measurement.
{"formula": "RhPtAgSn", "space_group": "F-43m", "property": "band gap", "method": {"name": "HSE06, without phonons or spin–orbit coupling", "program": "dft", "known_error": "In our tests HSE06 closed several narrow gaps, of up to 0.3 eV, and an optical one of 0.75 eV. A zero can also be false where the real crystal has a lower symmetry."}, "structure": {"cell": {"a": 6.4}, "sites": [["Rh", "4a", 0, 0, 0], ["Pt", "4b", 0.5, 0.5, 0.5], ["Ag", "4c", 0.25, 0.25, 0.25], ["Sn", "4d", 0.75, 0.75, 0.75]], "relaxed_in": "r²SCAN", "starting_structure": "a calculated one from the Alexandria database"}, "values": {"band_gap_eV": 0.0, "band_gap_with_spin_orbit_eV": null}, "ground_state": {"method": "r²SCAN", "program": "dft", "energy_above_hull_meV_per_atom": 83, "band_gap_eV": 0.0, "band_gap_with_spin_orbit_eV": 0.0, "magnetic_order": "none"}, "notes_on_the_results": {"notes": ["HSE06 with spin–orbit coupling wasn't run, since so plain a metal would have no gap with it either."]}, "run_times": {"this_property": ["HSE06 single point with band energies (4 atoms, 6×6×6 k-mesh, bands at 5 k-points): 20 s on 16 vCPUs (Intel Xeon)."]}}